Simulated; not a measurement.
{"formula": "Hf2Mn3Fe", "space_group": "R-3m", "property": "magnetic ground state among collinear orders", "method": {"name": "r²SCAN", "program": "dft", "known_error": "On metals of V to Ni other than oxides and halides in our tests, it told rightly whether a magnet has a net moment or is an antiferromagnet in 82 of 96, made strong magnets' net moments 14% too large on average, and gave moments to 13 of 22 that have no magnetic order. Its competing phases and elements may have used any of our builds. Put on one zero, their energies agreed within 0.13 meV per atom in nine of ten, but about one magnetic run in fifty ended in another state."}, "notes": ["The moments are spins alone, and a site's is that within a sphere whose radius is about 0.4 of its atom's shortest bond.", "The values with spin–orbit coupling rest on a further run, with no atom moved and the spins started along c. All the others leave it out.", "r²SCAN puts the magnetic metals Cr, Fe and Co too low in energy beside many of their compounds, so one that has been made can seem unstable, most of all where that element is among its competing phases.", "Plain r²SCAN's moments in the antiferromagnetic metals that we tested were about right where the measured ones are large, but 1 to 2 μB too high where those are about 2 μB or less. Plain r²SCAN also gives moments, small or large, to many metals that have no magnetic order."], "caution": "Some of these results are doubtful; see the notes after them.", "structure": {"cell": {"a": 5.05, "c": 12.414}, "sites": [["Hf", "6c", 0, 0, 0.3742], ["Mn", "9d", 0.5, 0, 0.5], ["Fe", "3a", 0, 0, 0]], "relaxed_in": "r²SCAN", "starting_structure": "a calculated one from the Alexandria database"}, "values": {"magnetic_order": "antiferromagnetic", "kind_of_order_is_decided_in_this_method": true, "net_moment_μB_per_formula_unit": 0.0, "site_moments_μB": {"Hf": [0.13, -0.13], "Mn": [2.89, -2.89, 2.76, -2.76], "Fe": [2.23, -2.23]}, "with_spin_orbit": {"sizes_of_spin_moments_μB": {"Mn": {"from": 2.77, "to": 2.88}, "Fe": 2.23}}, "without_it_on_the_same_k_points": {"sizes_of_spin_moments_μB": {"Mn": {"from": 2.76, "to": 2.88}, "Fe": 2.23}}, "list_of_orders": [{"order": "spins opposed in 2/3 of the Mn–Mn pairs at 2.53 Å, 1/3 of the Fe–Mn pairs at 2.53 Å and 1/3 at 4.38 Å", "energy_meV_per_magnetic_atom": -64}, {"order": "the ground state's order (spins opposed in 2/3 of the Mn–Mn pairs at 2.53 Å, 1/3 of the Fe–Mn pairs at 2.53 Å and 2/3 at 4.38 Å)", "energy_meV_per_magnetic_atom": -51}, {"order": "spins opposed in 2/3 of the Mn–Mn pairs at 2.53 Å, 2/3 of the Fe–Mn pairs at 2.53 Å and 2/3 at 4.38 Å (0.8 μB on Fe)", "energy_meV_per_magnetic_atom": -45}, {"order": "parallel spins on Mn and Fe with Hf opposed", "energy_meV_per_magnetic_atom": 0}, {"order": "Fe opposed to Mn (spins opposed in none of the Mn–Mn pairs at 2.53 Å, all of the Fe–Mn pairs at 2.53 Å and all at 4.38 Å) (1.5 μB on Fe)", "energy_meV_per_magnetic_atom": 45}]}, "ground_state": {"method": "r²SCAN", "program": "dft", "energy_above_hull_meV_per_atom": 72}, "notes_on_the_results": {"notes": ["By their coarse meshes of k-points, the list's energies can be several meV off.", "Spins are opposed in 2/3 of the Mn–Mn pairs at 2.53 Å and in 1/3 of the Fe–Mn pairs at 2.53 Å. The spins form (110) layers 1.3 Å apart, two up and two down.", "This is the lowest state found from 23 collinear starts. The list's distances and energies, per Mn or Fe atom, are from rougher runs with fewer k-points, on one structure close to the final one. With the two compared states relaxed and with the full k-points, this state lies 55 meV per Mn or Fe atom below the state whose large Mn and Fe spins are parallel. The order that is lowest in the list ends 6.9 meV per Mn or Fe atom above this one. The list leaves out further states, from +50 up.", "By our own fit to the orders' energies, the Mn–Mn pairs at 2.53 Å favour opposed spins, yet this order has 1/3 of them parallel. So a non-collinear order, which this search leaves out, may be lower.", "In its magnetic order, a distortion strains the crystal by up to 1.1% and shifts atoms by up to 0.09 Å, which is averaged out in the structure that is given."]}}